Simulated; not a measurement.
{"title": "First ligand exchange, on α-cristobalite SiO₂(101) with 4.9 single silanols per nm²: V(NMe₂)₄ binds at O–H and loses NMe₂ as HNMe₂", "sort": "first ligand exchange", "process": "Steps of this sort occur in a precursor's half-cycle of atomic layer deposition. These molecules and this surface are one of many combinations that were calculated for comparison, and need not be a working process.", "equation": "O–H* + V(NMe₂)₄ → O–V(NMe₂)₃* + HNMe₂", "notation": "A star marks what is bound to the surface. NMe₂ is dimethylamido.", "surface": "α-cristobalite SiO₂(101) with 4.9 single silanols per nm²", "molecules": ["V(NMe₂)₄, tetrakis(dimethylamido)vanadium", "HNMe₂, dimethylamine"], "series": [{"series": "on several surfaces: V(NMe₂)₄ binds at X–H and loses NMe₂ as HNMe₂", "what_changes": "the surface", "here": "α-cristobalite SiO₂(101) with 4.9 single silanols per nm²"}, {"series": "on α-cristobalite SiO₂(101) with 4.9 single silanols per nm²: M(NMe₂)₄ binds at O–H and loses NMe₂ as HNMe₂", "what_changes": "the central atom M", "here": "V"}, {"series": "on α-cristobalite SiO₂(101) with 4.9 single silanols per nm²: VL₄ binds at O–H and loses L as HL", "what_changes": "the ligand L", "here": "NMe₂"}], "method": {"slab": "The slab was cut from the bulk crystal, with two sheets of tetrahedra. Its lowest layers are held at the bulk's places, and their cut bonds are capped with H. Its top was annealed with the learned potential PET-MAD-S 1.6, and r²SCAN+rVV10 then chose among several forms. The cell has r²SCAN+rVV10's own lattice constants. For this record DFT relaxed all but the 40 held atoms of the slab's 112 (Si₃₂H₁₆O₆₄), in a periodic cell of 12.86 by 12.86 Å at 99° (1.63 nm²) that is 27.5 Å high.", "dft": "Plane-wave PAW DFT in our DFT code, with a cutoff of 540 eV (around which the plane waves fade out), the Γ point alone, Gaussian smearing of 0.01 eV and a dipole correction. Each gas is one molecule in a box, at the same cutoff. Structures were converged on r²SCAN+rVV10's own forces, to 0.03 eV/Å unless a doubt says otherwise, by our optimiser, in which a learned potential only chooses the next point. Each energy is then a single point with a search for lower electronic states, magnetic ones included. The values in HSE06-D3(BJ), rev-vdW-DF2, RPBE and ωB97M-V are such single points on r²SCAN+rVV10's structures, and not those methods' own minima or saddles. RPBE has no dispersion term, so can put a state that dispersion binds, as it does a large adsorbed molecule, far too high.", "search": "Paths were searched with the potential PET-MAD (PET-MAD-S 1.6, learned from r²SCAN without spin), with D3(BJ) added. From 16 choices of reacting atoms it relaxed 224 poses with the bonds half made, tried to climb from 32 of them to saddles, and drove the bonds from 20 other starts, and found 47 paths, repeats included. The choices were of these sorts: at an OH bonded to one Si, with that group's own hydrogen; at an OH bonded to one Si, with the proton of a neighbour, an OH bonded to one Si; at an OH bonded to one Si, with that group's own hydrogen, from a start that also touches an OH bonded to one Si. A second learned potential made 184 further searches for saddles and relaxed 200 poses of the adsorbed gas. 5 of the lowest paths were then tried in DFT. The record gives one that runs downhill from the gas if there is one, and otherwise the lowest, preferring those without side reactions. Each saddle has a negative curvature in DFT, and was followed down on both sides. A lower path, or another reaction altogether, may exist. Any barrier between the gas and the path's start wasn't searched for in DFT.", "zero_point_terms": "They are harmonic, from the vibrations of 16 atoms at and around the reacting bonds, with all the others held. Each is for r²SCAN+rVV10's own states, and needn't suit a method whose value is between others. None is given for a value whose free molecule isn't wholly among those atoms.", "warnings": "The optimiser's points go through the program's interface for dynamics, which can warn of a trajectory's energy whenever the search jumps to an unrelated structure. A real change of electronic state at a given structure shows against its single point, and is then listed as a doubt."}, "known_errors": ["This sort of step missed our check against measurements. Against 4 measured apparent activation energies, of silanes with silica's OH and of water with Al–CH₃, with zero-point terms added, r²SCAN+rVV10 was off by 0.27 eV on average (31% of their mean size), and too low in 2. On the same structures the error was 0.26 eV (30%) in HSE06-D3(BJ), 0.28 eV (33%) in rev-vdW-DF2, 0.48 eV (56%) in RPBE. Of 5 differences over 0.3 eV between those cases, r²SCAN+rVV10 had the right sign in 3, and was off by 0.45 eV (55%) on average. One reference was measured in supercritical CO₂, and one is our slope through two measured rates. No barrier of a metal precursor, or on a nitride, was checked. As a rough test of energies, one molecule's ligand exchanges in r²SCAN+rVV10 released this share of a whole cycle's measured heat, which includes the film's condensation: 72% for Al₂O₃.", "In 97 random steps of this kind, searched with one potential, a second search with twice the tries found a path more than 0.1 eV lower, or one with no barrier, in 16, where barriers averaged 0.9 eV. Three slower ones hadn't ended, and neither search can find a mechanism that wasn't among its routes.", "On our structures, mostly of non-metals, VASP's single points repeated 133 of r²SCAN+rVV10's barriers to 0.008 eV on average (1% of their mean size), and 159 reaction energies to 0.012 eV (1%). A finer k-mesh moved such values by under 0.01 eV on average (under 1%), and by 0.17 eV at most.", "Energies are electronic ones, extrapolated to no smearing, with no zero-point, thermal or entropy terms and no spin–orbit coupling. They hold for this slab and coverage, and the slab's size wasn't varied for this case."], "doubts": ["Some of these results are doubtful; see the notes after them."], "reacting_bonds": {"site_and_mechanism": "at an OH bonded to one Si, with that group's own hydrogen", "bonds_to_form": ["H109–N115", "V113–O105"], "bonds_to_break": ["O105–H109"], "bonds_free_to_break_or_stay": ["V113–N115"]}, "outcome": "One saddle was found on the path. The path's largest rise is from the path's end to the products apart.", "values": [{"quantity": "barrier", "definition": "The energy of the saddle less that of the adsorbed complex. The path itself starts 0.07 eV above the latter, and no barrier between those two was calculated.", "eV": {"r²SCAN+rVV10": 0.1, "HSE06-D3(BJ)": 0.11, "rev-vdW-DF2": 0.07, "RPBE": 0.25, "ωB97M-V": 0.13}, "agreement": "The slab's 4 methods with dispersion span 0.06 eV.", "zero_point_term_to_add_eV": {"r²SCAN+rVV10": -0.09}}, {"quantity": "saddle's energy from the gas", "definition": "The energy of the saddle less that of the reactants apart. It's negative where the saddle lies below the gas's level.", "eV": {"r²SCAN+rVV10": -0.88, "HSE06-D3(BJ)": -0.88, "rev-vdW-DF2": -0.8, "RPBE": 0.36, "ωB97M-V": -0.79}, "agreement": "The slab's 4 methods with dispersion agree on the sign, and span 0.09 eV, or 10% of r²SCAN+rVV10's value. RPBE, without dispersion, has the opposite sign to r²SCAN+rVV10."}, {"quantity": "reverse barrier", "definition": "The energy of the saddle less that of the path's end.", "eV": {"r²SCAN+rVV10": 0.42, "HSE06-D3(BJ)": 0.32, "rev-vdW-DF2": 0.3, "RPBE": -0.14, "ωB97M-V": 0.55}, "agreement": "The slab's 4 methods with dispersion span 0.25 eV, or 60% of r²SCAN+rVV10's value. RPBE, without dispersion, has the opposite sign to r²SCAN+rVV10.", "zero_point_term_to_add_eV": {"r²SCAN+rVV10": -0.19}}, {"quantity": "largest rise", "definition": "Each method's own largest rise from one state to a later one, between the reactants and the products, among the states that it calculated. In r²SCAN+rVV10 it's from the path's end to the products apart.", "eV": {"r²SCAN+rVV10": 0.3, "HSE06-D3(BJ)": 0.11, "rev-vdW-DF2": 0.16, "RPBE": 0.5, "ωB97M-V": 0.28}, "agreement": "The slab's 4 methods with dispersion span 0.19 eV, or 63% of r²SCAN+rVV10's value.", "zero_point_term_to_add_eV": {"r²SCAN+rVV10": -0.1}}, {"quantity": "adsorption energy", "definition": "The energy of the adsorbed complex less that of the reactants apart. It's negative where the gas binds, before it reacts. Only places near the reacting sites were searched.", "eV": {"r²SCAN+rVV10": -0.98, "HSE06-D3(BJ)": -0.99, "rev-vdW-DF2": -0.87, "RPBE": 0.12, "ωB97M-V": -0.93}, "agreement": "The slab's 4 methods with dispersion agree on the sign, and span 0.12 eV, or 12% of r²SCAN+rVV10's value. RPBE, without dispersion, has the opposite sign to r²SCAN+rVV10."}, {"quantity": "reaction energy", "definition": "The energy of the products apart less that of the reactants apart. It's negative where the step releases energy. The surface after was relaxed from this path's end, and may not be in its lowest form.", "eV": {"r²SCAN+rVV10": -1.0, "HSE06-D3(BJ)": -1.15, "rev-vdW-DF2": -0.93, "RPBE": -0.55, "ωB97M-V": -1.07}, "agreement": "The slab's 4 methods with dispersion agree on the sign, and span 0.22 eV, or 22% of r²SCAN+rVV10's value. RPBE, without dispersion, has the same sign as r²SCAN+rVV10."}, {"quantity": "reaction energy to the lowest product found", "definition": "The same equation's energy, to the lowest product of a separate search over sites and conformers, which a learned potential proposed and DFT relaxed. No path to that product was calculated. This case's series take this value. Its route or site, before it relaxed: at an OH bonded to one Si, with that group's own hydrogen, from a start that also touches an OH bonded to one Si. In it O98 is bonded to Si74 and V113; O105 is bonded to H109 and Si81; V113 is bonded to O98, N115, N133 and N142. It's the lower of the two in r²SCAN+rVV10, but in RPBE the product of the plain reaction energy lies lower.", "eV": {"r²SCAN+rVV10": -1.29, "HSE06-D3(BJ)": -1.4, "rev-vdW-DF2": -1.19, "RPBE": -0.46, "ωB97M-V": -1.32}, "agreement": "The slab's 4 methods with dispersion agree on the sign, and span 0.21 eV, or 16% of r²SCAN+rVV10's value. RPBE, without dispersion, has the same sign as r²SCAN+rVV10."}, {"quantity": "reaction energy before anything leaves", "definition": "The energy of the path's end less that of the reactants apart.", "eV": {"r²SCAN+rVV10": -1.3, "HSE06-D3(BJ)": -1.21, "rev-vdW-DF2": -1.09, "RPBE": 0.5, "ωB97M-V": -1.35}, "agreement": "The slab's 4 methods with dispersion agree on the sign, and span 0.26 eV, or 20% of r²SCAN+rVV10's value. RPBE, without dispersion, has the opposite sign to r²SCAN+rVV10."}, {"quantity": "desorption energy of what leaves", "definition": "The energy of the products apart less that of the path's end. It includes the surface's relaxation afterwards, and no barrier to it was searched for.", "eV": {"r²SCAN+rVV10": 0.3, "HSE06-D3(BJ)": 0.06, "rev-vdW-DF2": 0.16, "RPBE": -1.05, "ωB97M-V": 0.28}, "agreement": "The slab's 4 methods with dispersion agree on the sign, and span 0.24 eV, or 80% of r²SCAN+rVV10's value. RPBE, without dispersion, has the opposite sign to r²SCAN+rVV10.", "zero_point_term_to_add_eV": {"r²SCAN+rVV10": -0.1}}], "rate_constants": {"about": "log₁₀ of rates in s⁻¹ over one saddle at one site, by harmonic transition-state theory. Each takes its method's energies, and r²SCAN+rVV10's quantum vibrations of the atoms that the zero-point terms cover, with those under 50 cm⁻¹ raised to that. The spread is that of the methods with dispersion. It isn't the whole error, since tunnelling, other paths, anharmonic motion and the other atoms' entropy are left out. None is given where a barrier is too low for the theory, or from a molecule that the method binds by under 3kT. They haven't been checked against measurements, and aren't rates of growth or etching.", "tables": [{"of": "From the adsorbed complex over the saddle. The molecule can desorb instead, so this doesn't rank gases by how readily they react. Another stretch of the step rises by more than this barrier, so the whole step can be slower.", "rates": [{"celsius": 100, "log10_per_second": {"r²SCAN+rVV10": null, "HSE06-D3(BJ)": null, "rev-vdW-DF2": null, "RPBE": null, "ωB97M-V": 11.6}}, {"celsius": 200, "log10_per_second": {"r²SCAN+rVV10": null, "HSE06-D3(BJ)": null, "rev-vdW-DF2": null, "RPBE": null, "ωB97M-V": 11.8}}, {"celsius": 300, "log10_per_second": {"r²SCAN+rVV10": null, "HSE06-D3(BJ)": null, "rev-vdW-DF2": null, "RPBE": null, "ωB97M-V": 11.8}}, {"celsius": 400, "log10_per_second": {"r²SCAN+rVV10": null, "HSE06-D3(BJ)": null, "rev-vdW-DF2": null, "RPBE": null, "ωB97M-V": 11.9}}]}, {"of": "Backwards from the path's end over the saddle. The molecule can desorb instead, so this doesn't rank gases by how readily they react.", "rates": [{"celsius": 100, "log10_per_second": {"r²SCAN+rVV10": 9.7, "HSE06-D3(BJ)": null, "rev-vdW-DF2": null, "RPBE": null, "ωB97M-V": 7.9}}, {"celsius": 200, "log10_per_second": {"r²SCAN+rVV10": 10.4, "HSE06-D3(BJ)": null, "rev-vdW-DF2": null, "RPBE": null, "ωB97M-V": 9.1}}, {"celsius": 300, "log10_per_second": {"r²SCAN+rVV10": 11.0, "HSE06-D3(BJ)": null, "rev-vdW-DF2": null, "RPBE": null, "ωB97M-V": 9.8}}, {"celsius": 400, "log10_per_second": {"r²SCAN+rVV10": 11.3, "HSE06-D3(BJ)": null, "rev-vdW-DF2": null, "RPBE": null, "ωB97M-V": 10.3}}]}]}, "notes": ["Where two minima follow each other on the path, the saddle between them wasn't located. They can differ in conformation or in bonding."], "states": {"about": "All of these are r²SCAN+rVV10's, unless a key names another method. An atom's number is its place in the cell, and a bonded neighbour is any atom within about 1.3 times the sum of the covalent radii, which at a saddle can be a mere contact. Energies count from the surface before the step, with any arriving gas far away. An imaginary wavenumber is from DFT's curvature along a direction that the optimiser's model gave, so its size is a lower limit. Stiff vibrations are the harmonic ones above 1300 cm⁻¹, of the atoms around the reacting bonds alone. Atoms' moments are Hirshfeld's. A slab's gap and edges are those of the whole thin slab at its k-points, surface states and underside included, so they aren't the material's own. Where a molecule has no bound empty level, its LUMO is a state of its box. The dipole is the whole cell's, and is positive where its positive end is on top.", "in_order": [{"state": "the surface before the step", "is": "a minimum", "lengths_Å": {"O105–H109": 0.96}, "stiff_vibrations_per_cm": [3799], "bonded_neighbours_Å": {"O105": "H109 0.96, Si81 1.63", "H109": "O105 0.96"}, "bader_charges_e": {"O105": -1.45, "H109": 0.62}, "gap_eV": {"r²SCAN+rVV10": 6.72, "HSE06-D3(BJ)": 7.77}, "band_edges_from_the_vacuum_eV": {"r²SCAN+rVV10": {"highest_filled": -8.31, "lowest_empty": -1.59}, "HSE06-D3(BJ)": {"highest_filled": -9.17, "lowest_empty": -1.4}}, "dipole_e_Å": -0.08}, {"state": "the arriving gas", "is": "a molecule of VC₈H₂₄N₄", "lengths_Å": {"V113–N115": 1.87}, "bonded_neighbours_Å": {"V113": "N124 1.87, N142 1.87, N115 1.87, N133 1.87", "N115": "C114 1.45, C116 1.45, V113 1.87"}, "bader_charges_e": {"V113": 1.9, "N115": -1.17}, "moments_muB": {"molecule": 1.0, "V113": 1.04}, "homo_lumo_gap_eV": {"r²SCAN+rVV10": 2.49, "HSE06-D3(BJ)": 4.2}}, {"state": "the adsorbed complex", "is": "a minimum off the path, the lowest that was found with the gas whole, which may lie at another site", "energy_eV": -0.98, "lengths_Å": {"V113–N115": 1.86, "N142–H102": 1.6, "V113–H102": 2.87}, "bonded_neighbours_Å": {"H102": "O98 1.03", "V113": "N133 1.85, N124 1.86, N115 1.86, N142 1.92", "N115": "C116 1.45, C114 1.45, V113 1.86", "N142": "C143 1.46, C141 1.46, V113 1.92"}, "bader_charges_e": {"H102": 0.61, "V113": 1.9, "N115": -1.18, "N142": -1.18, "sum over the atoms from the gas": 0.11}, "moments_muB": {"cell": 1.0, "V113": 1.04}, "gap_eV": {"r²SCAN+rVV10": 2.37, "HSE06-D3(BJ)": 3.99}, "dipole_e_Å": 0.49}, {"state": "the path's start", "is": "a minimum", "energy_eV": -0.91, "lengths_Å": {"H109–N115": 1.59, "V113–O105": 3.78, "O105–H109": 1.03, "V113–N115": 1.92}}, {"state": "the saddle", "is": "a saddle", "energy_eV": -0.88, "lengths_Å": {"H109–N115": 1.29, "V113–O105": 3.67, "O105–H109": 1.19, "V113–N115": 1.97}, "angles_deg": {"O105–H109–N115": 169, "V113–N115–H109": 106, "H109–O105–V113": 24, "N115–V113–O105": 39}, "imaginary_wavenumber_per_cm": 495, "bonded_neighbours_Å": {"O105": "H109 1.19, Si81 1.58", "H109": "O105 1.19, N115 1.29", "V113": "N133 1.85, N124 1.85, N142 1.86, N115 1.97", "N115": "H109 1.29, C116 1.47, C114 1.47, V113 1.97"}, "bader_charges_e": {"O105": -1.54, "H109": 0.58, "V113": 1.9, "N115": -1.19}, "moments_muB": {"cell": 1.0, "V113": 1.05}, "gap_eV": {"r²SCAN+rVV10": 2.18, "HSE06-D3(BJ)": 3.66}, "dipole_e_Å": 0.82}, {"state": "intermediate 1", "is": "a minimum", "energy_eV": -0.9, "lengths_Å": {"H109–N115": 1.12, "V113–O105": 3.63, "O105–H109": 1.41, "V113–N115": 2.01}}, {"state": "the path's end", "is": "a minimum", "energy_eV": -1.3, "lengths_Å": {"H109–N115": 1.02, "V113–O105": 2.07, "O105–H109": 2.15, "V113–N115": 2.21}, "bonded_neighbours_Å": {"O105": "Si81 1.58, V113 2.07", "H109": "N115 1.02", "V113": "N124 1.85, N133 1.89, N142 1.91, N115 2.21, O105 2.07", "N115": "H109 1.02, C114 1.47, C116 1.47, V113 2.21"}, "bader_charges_e": {"O105": -1.56, "H109": 0.43, "V113": 1.95, "N115": -1.1}, "moments_muB": {"cell": 1.0, "V113": 1.1}, "gap_eV": {"r²SCAN+rVV10": 1.55, "HSE06-D3(BJ)": 3.11}, "dipole_e_Å": 0.6}, {"state": "the surface after the step", "is": "a minimum", "lengths_Å": {"V113–O105": 1.86}, "bonded_neighbours_Å": {"O105": "Si81 1.59, V113 1.86", "V113": "N133 1.84, N124 1.85, N142 1.86, O105 1.86"}, "bader_charges_e": {"O105": -1.51, "V113": 1.95}, "moments_muB": {"cell": 1.0, "V113": 1.03}, "gap_eV": {"r²SCAN+rVV10": 2.13, "HSE06-D3(BJ)": 3.73}, "band_edges_from_the_vacuum_eV": {"r²SCAN+rVV10": {"highest_filled": -4.23, "lowest_empty": -2.1}, "HSE06-D3(BJ)": {"highest_filled": -5.4, "lowest_empty": -1.67}}, "dipole_e_Å": 0.4}, {"state": "the leaving gas", "is": "a molecule of C₂H₇N", "lengths_Å": {"H109–N115": 1.01}, "bonded_neighbours_Å": {"H109": "N115 1.01", "N115": "H109 1.01, C116 1.45, C114 1.45"}, "bader_charges_e": {"H109": 0.34, "N115": -1.03}, "homo_lumo_gap_eV": {"r²SCAN+rVV10": 5.15, "HSE06-D3(BJ)": 5.61}}]}, "structures": {"about": "Positions in Å of the reacting groups and the atoms that hold them, with the vacuum along +z. The slab is periodic in its plane, so two bonded atoms may be printed a cell apart. The minima and saddles are r²SCAN+rVV10's.", "the path's start": "Si81 5.00 12.31 12.77; O105 4.63 11.55 14.13; H109 4.90 11.72 15.11; V113 6.24 13.06 17.20; C114 5.39 10.28 16.90; N115 5.00 11.68 16.70; C116 3.60 11.88 17.07; H117 4.79 9.62 16.26; H118 5.23 9.98 17.94; H119 6.44 10.14 16.65; H120 3.32 12.93 16.92; H121 3.43 11.63 18.13; H122 2.94 11.25 16.47; C123 8.17 11.89 15.30; N124 7.92 12.60 16.54; C125 9.12 13.21 17.07; H126 7.25 11.48 14.89; H127 8.86 11.05 15.48; H128 8.62 12.54 14.54; H129 9.57 13.90 16.34; H130 8.91 13.76 17.99; H131 9.88 12.44 17.29; C132 7.21 12.24 19.82; N133 6.34 13.11 19.05; C134 5.44 13.87 19.89; H135 6.63 11.53 20.43; H136 7.86 11.67 19.16; H137 7.83 12.82 20.51; H138 4.80 13.21 20.49; H139 4.80 14.51 19.27; H140 6.00 14.51 20.58; C141 6.15 15.93 17.13; N142 5.58 14.70 16.62; C143 4.79 14.93 15.42; H144 6.76 15.73 18.01; H145 5.36 16.64 17.41; H146 6.78 16.43 16.38; H147 4.34 14.00 15.06; H148 5.38 15.36 14.61; H149 3.97 15.64 15.63", "the saddle": "Si81 4.97 12.31 12.79; O105 4.57 11.59 14.14; H109 4.81 11.67 15.31; V113 6.15 12.99 17.15; C114 5.30 10.21 16.85; N115 4.89 11.60 16.59; C116 3.50 11.81 17.03; H117 4.66 9.52 16.28; H118 5.22 9.97 17.91; H119 6.33 10.06 16.53; H120 3.20 12.84 16.83; H121 3.40 11.62 18.11; H122 2.82 11.14 16.50; C123 8.08 11.87 15.26; N124 7.83 12.54 16.52; C125 9.04 13.12 17.06; H126 7.15 11.50 14.82; H127 8.74 11.01 15.41; H128 8.55 12.53 14.52; H129 9.50 13.83 16.36; H130 8.83 13.65 18.00; H131 9.79 12.34 17.28; C132 7.09 12.11 19.76; N133 6.21 12.97 18.99; C134 5.31 13.73 19.83; H135 6.52 11.40 20.38; H136 7.75 11.54 19.10; H137 7.72 12.70 20.44; H138 4.68 13.07 20.44; H139 4.66 14.36 19.22; H140 5.87 14.37 20.53; C141 6.09 15.87 17.14; N142 5.52 14.65 16.60; C143 4.74 14.90 15.41; H144 6.71 15.65 18.02; H145 5.30 16.57 17.45; H146 6.71 16.38 16.39; H147 4.31 13.98 15.02; H148 5.34 15.36 14.61; H149 3.91 15.59 15.62", "the path's end": "Si81 5.01 12.32 12.90; O105 4.68 11.78 14.36; H109 4.59 9.77 15.10; V113 5.07 11.97 16.38; C114 5.36 8.90 16.76; N115 4.47 9.87 16.11; C116 3.06 9.56 16.41; H117 5.12 7.88 16.45; H118 5.25 8.98 17.84; H119 6.40 9.12 16.50; H120 2.41 10.28 15.92; H121 2.91 9.61 17.49; H122 2.80 8.56 16.06; C123 7.70 11.54 15.15; N124 6.92 12.06 16.25; C125 7.73 12.91 17.10; H126 7.08 10.92 14.51; H127 8.52 10.92 15.53; H128 8.14 12.33 14.54; H129 8.14 13.75 16.52; H130 7.14 13.32 17.92; H131 8.58 12.36 17.52; C132 5.95 11.16 19.15; N133 4.96 11.69 18.24; C134 3.69 11.87 18.92; H135 5.59 10.26 19.67; H136 6.87 10.91 18.62; H137 6.19 11.89 19.94; H138 3.32 10.93 19.34; H139 2.94 12.27 18.23; H140 3.79 12.58 19.75; C141 4.61 14.63 17.51; N142 4.35 13.74 16.39; C143 4.02 14.57 15.25; H144 4.92 14.08 18.40; H145 3.71 15.21 17.76; H146 5.40 15.36 17.27; H147 3.64 13.98 14.42; H148 4.89 15.14 14.87; H149 3.26 15.31 15.52"}, "notes_on_the_results": {"doubts": ["Another proposed path, which might be lower, came to nothing in DFT. The path has a hump, at which no saddle was found."]}, "run_times": ["search for the step's paths with the learned potential PET-MAD and D3(BJ) (149 atoms): 5,951 s on 16 vCPUs (AMD EPYC).", "first guesses at the step's saddles with the learned potential PET-MAD and D3(BJ) (149 atoms): 775 s on 16 vCPUs (AMD EPYC).", "searches for saddles and their ends with a learned potential, and not DFT, 3 runs (149 atoms): 22 to 199 s each on one shared H100.", "turning groups about their bonds, with no energies: 3 s on 4 vCPUs (Intel Xeon).", "relaxations with a learned potential, and not DFT, 2 runs (139 to 149 atoms): 30 to 61 s each on one shared H100.", "checks of the proposed structures with the learned potential PET-MAD and D3(BJ), 2 runs (149 atoms): 156 to 484 s each on 8 vCPUs (AMD EPYC, Intel Xeon).", "r²SCAN+rVV10 relaxation in our DFT code, with the learned potential PET-MAD choosing the steps, 10 runs (112 to 149 atoms): 40 to 3,703 s each on 16 vCPUs (AMD EPYC, Intel Xeon).", "r²SCAN+rVV10 single point in our DFT code, with a search for lower electronic states, 14 runs (112 to 149 atoms): 43 to 360 s each on 16 vCPUs (AMD EPYC, Intel Xeon).", "r²SCAN+rVV10 relaxation of a molecule in our DFT code, with the learned potential PET-MAD choosing the steps (37 atoms): 138 s on 16 vCPUs (AMD EPYC).", "r²SCAN+rVV10 single point of a molecule in our DFT code, with a search for lower electronic states (37 atoms): 164 s on 16 vCPUs (Intel Xeon).", "r²SCAN+rVV10 search for saddles and their ends in our DFT code, with the learned potential PET-MAD choosing the steps (149 atoms): 11,176 s on 16 vCPUs (AMD EPYC).", "search for the lowest product with the learned potential PET-MAD and D3(BJ) (149 atoms): 901 s on 16 vCPUs (AMD EPYC).", "r²SCAN+rVV10 relaxation of a molecule in our DFT code, with the learned potential PET-MAD choosing the steps, 2 runs (10 atoms): 17 to 33 s each on 8 vCPUs (AMD EPYC).", "r²SCAN+rVV10 single point of a molecule in our DFT code, with a search for lower electronic states, 2 runs (10 atoms): 19 to 32 s each on 8 vCPUs (AMD EPYC).", "rev-vdW-DF2 single point in our DFT code, with a search for lower electronic states, 2 runs (112 to 139 atoms): 34 to 116 s each on 16 vCPUs (AMD EPYC).", "RPBE single point in our DFT code, with a search for lower electronic states, 2 runs (112 to 139 atoms): 29 to 73 s each on 16 vCPUs (AMD EPYC).", "HSE06-D3(BJ) single point in our DFT code, with a search for lower electronic states (139 atoms): 21 s on one H100.", "ωB97M-V single point in our DFT code, with a search for lower electronic states (139 atoms): 50 s on one H100.", "rev-vdW-DF2 single point of a molecule in our DFT code, with a search for lower electronic states (37 atoms): 41 s on 16 vCPUs (AMD EPYC).", "RPBE single point of a molecule in our DFT code, with a search for lower electronic states (37 atoms): 303 s on 16 vCPUs (Intel Xeon).", "HSE06-D3(BJ) single point of a molecule in our DFT code, with a search for lower electronic states (37 atoms): 13 s on one H100.", "ωB97M-V single point of a molecule in our DFT code, with a search for lower electronic states (37 atoms): 25 s on one H100.", "rev-vdW-DF2 single point of a molecule in our DFT code, with a search for lower electronic states (10 atoms): 22 s on 8 vCPUs (AMD EPYC).", "RPBE single point of a molecule in our DFT code, with a search for lower electronic states (10 atoms): 13 s on 8 vCPUs (AMD EPYC).", "HSE06-D3(BJ) single point of a molecule in our DFT code, with a search for lower electronic states (10 atoms): 27 s on 8 vCPUs (AMD EPYC).", "ωB97M-V single point of a molecule in our DFT code, with a search for lower electronic states (10 atoms): 60 s on 8 vCPUs (AMD EPYC).", "HSE06-D3(BJ) single point in our DFT code, with a search for lower electronic states (112 atoms): 18 s on one H200.", "ωB97M-V single point in our DFT code, with a search for lower electronic states (112 atoms): 29 s on one H200.", "rev-vdW-DF2 single points on 4 structures in our DFT code, with a search for lower electronic states (149 atoms): 1,117 s on 16 vCPUs (AMD EPYC).", "RPBE single points on 4 structures in our DFT code, with a search for lower electronic states (149 atoms): 326 s on 16 vCPUs (Intel Xeon).", "HSE06-D3(BJ) single points on 4 structures in our DFT code, with a search for lower electronic states (149 atoms): 73 s on one H100.", "ωB97M-V single points on 4 structures in our DFT code, with a search for lower electronic states (149 atoms): 205 s on one H100.", "r²SCAN+rVV10 force constants by finite differences in our DFT code, 6 runs (37 to 149 atoms): 117 to 3,579 s each on 16 vCPUs (AMD EPYC, AMD EPYC 9755, Intel Xeon).", "r²SCAN+rVV10 force constants by finite differences in our DFT code (10 atoms): 208 s on 8 vCPUs (AMD EPYC)."]}